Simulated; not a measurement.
{"formula": "Ca", "space_group": "Fm-3m", "property": "surface energy and work function", "of": {"face": "(1 1 0)", "termination": "half a plane of Ca, with Ca at 1.97 Å beneath it as cut"}, "method": {"name": "r²SCAN on a slab", "program": "dft", "known_error": "In our r²SCAN tests, work functions were 0.2 eV too low on average and up to 0.7 (37 faces of 16 crystals), and five elements' mean surface energies within 21% of measurement; compounds' are untested."}, "notes": ["The surface stress is rough: in our test on one face of a metal, it went from 0.8 to 1.9 N/m with the mesh and the thickness.", "The cut leaves half of one plane on each side, and a face that ends in a whole plane can have very different values. The measurements needn't be of this ending.", "The cut breaks 27.4 Ca–Ca (3.94 Å) bonds per nm², for the two new faces together.", "The slab is bare and stoichiometric. A learned potential (PET-OMat) chose its cut and starting positions, from which r²SCAN relaxed it. A reconstruction may have been missed, and no other thickness was tried."], "structure": {"cell": {"a": 5.568}, "sites": [["Ca", "4a", 0, 0, 0]], "relaxed_in": "r²SCAN", "starting_structure": "a measured one from the Crystallography Open Database", "slab": {"atoms": 16, "thickness_A": 15.7, "surface_cell": {"a": 3.94, "b": 11.14, "gamma": 90.0}}}, "values": {"surface_energy_J_per_m2": 0.6, "work_function_eV": 2.91, "tensile_surface_stress_averaged_over_directions_N_per_m": 0.3, "outer_atoms_move_out_from_slab_middle_A": {"Ca": -0.14}}, "measured": ["The measured work function is 2.87 eV, on a polycrystal (quoted by Tran et al., arXiv:1902.07811, 2019).", "A measured value depends on the face, and on how clean and flat the surface was.", "Measured on Ca (Fm-3m): work function 2.87 eV (photoelectric).", "Measured on Ca (Fm-3m): work function 2.87 eV."], "ground_state": {"method": "r²SCAN", "program": "dft", "energy_above_hull_meV_per_atom": 0, "magnetic_order": "none"}, "notes_on_the_results": {"notes": ["Another cut of this face gives 0.59 J/m²."]}, "run_times": {"this_property": ["The learned potential PET-OMat, first guess at the structure, which DFT may not use (1 atom): 6 s on 4 vCPUs (AMD EPYC).", "The learned potential PET-OMat, screening and relaxations of candidate slabs, 3 runs (at most 112 atoms): from 11 s (1 face) to 22 s (7 faces) on 16 vCPUs (AMD EPYC), summing to 47 s.", "r²SCAN relaxation in a fixed cell, 2 runs (100 k-points, cell with vacuum, 3 steps): 30 s (6 atoms) and 33 s (5 atoms) on 4 vCPUs (Intel Xeon).", "r²SCAN relaxation in a fixed cell, 2 runs (cell with vacuum): 13 s (8 atoms, 70 k-points, 2 steps) and 15 s (16 atoms, 40 k-points, 4 steps) on 16 vCPUs.", "r²SCAN single point, 6 runs: from 17 s (5 atoms, 196 k-points, cell with vacuum) to 54 s (8 atoms, 140 k-points, cell with vacuum) on 4 vCPUs (Intel Xeon), summing to 3.0 min.", "r²SCAN single point, 2 runs: 11 s (2 atoms, 2,310 k-points) and 36 s (16 atoms, 70 k-points, cell with vacuum) on 16 vCPUs.", "Together these used 49 vCPU-minutes.", "These runs were for 4 cuts of its faces together."]}}